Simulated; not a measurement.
{"formula": "ZnAs2O4", "space_group": "P2_1/c", "property": "shifts of the vibrations at Γ with pressure", "method": {"name": "harmonic modes at Γ, from force constants by displacements in r²SCAN+rVV10, in cells with 2% less and more volume, with the shape and atoms relaxed", "program": "The DFT code, with our own scripts for the modes and their slopes", "known_error": "In our tests on 14 insulators without moments, half of 62 measured slopes, all under 10 cm⁻¹ per GPa, were met within 0.4, and nine in ten within 1.1."}, "notes": ["A Grüneisen parameter is −d ln ν/d ln V, and a slope is that times the frequency over the bulk modulus, both at zero pressure and 0 K.", "Under 50 cm⁻¹ neither a Grüneisen parameter nor a slope counts as a value, since a small error in the forces can change them much.", "In our tests, two codes' Grüneisen parameters differed by up to 0.15 for lines above 170 cm⁻¹, and mostly by up to 0.4 for those from 90 to 150, and none under 90 was compared. For a line near 90 cm⁻¹ that pressure softens fast, they were −5.9 and −4.4.", "Polar modes are taken at their transverse frequencies.", "The cell's angles change too, so the axes' changes needn't add up to the volume's.", "The remaining notes are on the crystal's structure and ground state.", "The gap in r²SCAN+rVV10 is typically 20 to 30% too narrow, by our tests."], "values": {"highest_mode_slope_cm-1_per_GPa": 7.5, "highest_mode_gruneisen_parameter": 0.36, "least_gruneisen_parameter_of_modes_from_50_cm-1": -0.9, "modes": [{"frequency_cm-1": 24, "symmetry": "Ag", "allowed_in": "Raman", "gruneisen_parameter": null, "slope_cm-1_per_GPa": null, "kinetic_energy_and_motion": "As 44%, Zn 33%, O 24%"}, {"frequency_cm-1": 28, "symmetry": "Bg", "allowed_in": "Raman", "gruneisen_parameter": null, "slope_cm-1_per_GPa": null, "kinetic_energy_and_motion": "As 46%, Zn 32%, O 22%"}, {"frequency_cm-1": 44, "symmetry": "Bu", "allowed_in": "infrared", "gruneisen_parameter": null, "slope_cm-1_per_GPa": null, "kinetic_energy_and_motion": "As 69%, O 19%"}, {"frequency_cm-1": 51, "symmetry": "Au", "allowed_in": "infrared", "gruneisen_parameter": -0.9, "slope_cm-1_per_GPa": -1.1, "kinetic_energy_and_motion": "As 66%, O 20%"}, {"frequency_cm-1": 51, "symmetry": "Bg", "allowed_in": "Raman", "gruneisen_parameter": 6.8, "slope_cm-1_per_GPa": 8.9, "kinetic_energy_and_motion": "As 53%, Zn 26%, O 22%"}, {"frequency_cm-1": 55, "symmetry": "Bg", "allowed_in": "Raman", "gruneisen_parameter": 0.9, "slope_cm-1_per_GPa": 1.2, "kinetic_energy_and_motion": "As 70%, O 21%"}, {"frequency_cm-1": 61, "symmetry": "Ag", "allowed_in": "Raman", "gruneisen_parameter": 0.9, "slope_cm-1_per_GPa": 1.4, "kinetic_energy_and_motion": "As 66%, O 20%"}, {"frequency_cm-1": 84, "symmetry": "Ag", "allowed_in": "Raman", "gruneisen_parameter": 0.5, "slope_cm-1_per_GPa": 1.0, "kinetic_energy_and_motion": "As 53%, O 33%"}, {"frequency_cm-1": 84, "symmetry": "Au", "allowed_in": "infrared", "gruneisen_parameter": 0.6, "slope_cm-1_per_GPa": 1.2, "kinetic_energy_and_motion": "As 49%, O 26%, Zn 24%"}, {"frequency_cm-1": 95, "symmetry": "Bu", "allowed_in": "infrared", "gruneisen_parameter": -0.2, "slope_cm-1_per_GPa": -0.5, "kinetic_energy_and_motion": "Zn 45%, As 38%, O 18%"}, {"frequency_cm-1": 97, "symmetry": "Bg", "allowed_in": "Raman", "gruneisen_parameter": -0.2, "slope_cm-1_per_GPa": -0.4, "kinetic_energy_and_motion": "As 41%, Zn 38%, O 21%"}, {"frequency_cm-1": 115, "symmetry": "Au", "allowed_in": "infrared", "gruneisen_parameter": 0.3, "slope_cm-1_per_GPa": 0.9, "kinetic_energy_and_motion": "O 50%, As 36%"}, {"frequency_cm-1": 119, "symmetry": "Ag", "allowed_in": "Raman", "gruneisen_parameter": -0.2, "slope_cm-1_per_GPa": -0.5, "kinetic_energy_and_motion": "Zn 80%"}, {"frequency_cm-1": 121, "symmetry": "Au", "allowed_in": "infrared", "gruneisen_parameter": -0.1, "slope_cm-1_per_GPa": -0.4, "kinetic_energy_and_motion": "Zn 77%, O 15%"}, {"frequency_cm-1": 122, "symmetry": "Ag", "allowed_in": "Raman", "gruneisen_parameter": 1.1, "slope_cm-1_per_GPa": 3.3, "kinetic_energy_and_motion": "O 54%, As 31%"}, {"frequency_cm-1": 133, "symmetry": "Bu", "allowed_in": "infrared", "gruneisen_parameter": 0.1, "slope_cm-1_per_GPa": 0.2, "kinetic_energy_and_motion": "O 45%, As 34%, Zn 21%"}, {"frequency_cm-1": 136, "symmetry": "Bg", "allowed_in": "Raman", "gruneisen_parameter": 0.2, "slope_cm-1_per_GPa": 0.6, "kinetic_energy_and_motion": "As 44%, O 30%, Zn 26%"}, {"frequency_cm-1": 149, "symmetry": "Au", "allowed_in": "infrared", "gruneisen_parameter": 0.4, "slope_cm-1_per_GPa": 1.5, "kinetic_energy_and_motion": "As 48%, Zn 31%, O 21%"}, {"frequency_cm-1": 150, "symmetry": "Ag", "allowed_in": "Raman", "gruneisen_parameter": 1.0, "slope_cm-1_per_GPa": 4.0, "kinetic_energy_and_motion": "As 56%, O 25%, Zn 19%"}, {"frequency_cm-1": 165, "symmetry": "Ag", "allowed_in": "Raman", "gruneisen_parameter": 0.0, "slope_cm-1_per_GPa": 0.1, "kinetic_energy_and_motion": "O 56%, Zn 25%, As 19%"}, {"frequency_cm-1": 166, "symmetry": "Au", "allowed_in": "infrared", "gruneisen_parameter": 0.2, "slope_cm-1_per_GPa": 1.0, "kinetic_energy_and_motion": "O 67%, As 18%, Zn 15%"}, {"frequency_cm-1": 175, "symmetry": "Bu", "allowed_in": "infrared", "gruneisen_parameter": 0.35, "slope_cm-1_per_GPa": 1.5, "kinetic_energy_and_motion": "O 40%, As 32%, Zn 28%"}, {"frequency_cm-1": 177, "symmetry": "Bg", "allowed_in": "Raman", "gruneisen_parameter": 0.07, "slope_cm-1_per_GPa": 0.3, "kinetic_energy_and_motion": "O 84%"}, {"frequency_cm-1": 194, "symmetry": "Bu", "allowed_in": "infrared", "gruneisen_parameter": 0.41, "slope_cm-1_per_GPa": 2.0, "kinetic_energy_and_motion": "O 89%"}, {"frequency_cm-1": 198, "symmetry": "Bg", "allowed_in": "Raman", "gruneisen_parameter": 0.62, "slope_cm-1_per_GPa": 3.1, "kinetic_energy_and_motion": "O 67%, Zn 17%, As 16%"}, {"frequency_cm-1": 203, "symmetry": "Ag", "allowed_in": "Raman", "gruneisen_parameter": 0.02, "slope_cm-1_per_GPa": 0.1, "kinetic_energy_and_motion": "O 58%, As 28%"}, {"frequency_cm-1": 204, "symmetry": "Au", "allowed_in": "infrared", "gruneisen_parameter": 0.47, "slope_cm-1_per_GPa": 2.4, "kinetic_energy_and_motion": "As 52%, O 41%"}, {"frequency_cm-1": 214, "symmetry": "Bu", "allowed_in": "infrared", "gruneisen_parameter": 0.15, "slope_cm-1_per_GPa": 0.8, "kinetic_energy_and_motion": "As 54%, O 41%"}, {"frequency_cm-1": 214, "symmetry": "Au", "allowed_in": "infrared", "gruneisen_parameter": 0.23, "slope_cm-1_per_GPa": 1.3, "kinetic_energy_and_motion": "O 49%, As 29%, Zn 22%"}, {"frequency_cm-1": 217, "symmetry": "Bg", "allowed_in": "Raman", "gruneisen_parameter": 0.41, "slope_cm-1_per_GPa": 2.3, "kinetic_energy_and_motion": "As 64%, O 35%"}, {"frequency_cm-1": 220, "symmetry": "Ag", "allowed_in": "Raman", "gruneisen_parameter": 0.86, "slope_cm-1_per_GPa": 4.8, "kinetic_energy_and_motion": "As 64%, O 33%"}, {"frequency_cm-1": 243, "symmetry": "Ag", "allowed_in": "Raman", "gruneisen_parameter": 0.68, "slope_cm-1_per_GPa": 4.2, "kinetic_energy_and_motion": "Zn 50%, As 33%, O 17%"}, {"frequency_cm-1": 248, "symmetry": "Au", "allowed_in": "infrared", "gruneisen_parameter": 0.75, "slope_cm-1_per_GPa": 4.7, "kinetic_energy_and_motion": "Zn 42%, As 38%, O 20%"}, {"frequency_cm-1": 249, "symmetry": "Bu", "allowed_in": "infrared", "gruneisen_parameter": 0.48, "slope_cm-1_per_GPa": 3.0, "kinetic_energy_and_motion": "O 36%, Zn 35%, As 29%"}, {"frequency_cm-1": 255, "symmetry": "Bg", "allowed_in": "Raman", "gruneisen_parameter": 0.05, "slope_cm-1_per_GPa": 0.3, "kinetic_energy_and_motion": "As 69%, O 23%"}, {"frequency_cm-1": 260, "symmetry": "Bu", "allowed_in": "infrared", "gruneisen_parameter": 0.19, "slope_cm-1_per_GPa": 1.2, "kinetic_energy_and_motion": "As 59%, O 40%"}, {"frequency_cm-1": 261, "symmetry": "Bg", "allowed_in": "Raman", "gruneisen_parameter": 0.53, "slope_cm-1_per_GPa": 3.5, "kinetic_energy_and_motion": "O 49%, Zn 35%, As 17%"}, {"frequency_cm-1": 266, "symmetry": "Ag", "allowed_in": "Raman", "gruneisen_parameter": 0.05, "slope_cm-1_per_GPa": 0.3, "kinetic_energy_and_motion": "As 54%, O 37%"}, {"frequency_cm-1": 267, "symmetry": "Au", "allowed_in": "infrared", "gruneisen_parameter": 0.08, "slope_cm-1_per_GPa": 0.6, "kinetic_energy_and_motion": "As 57%, O 36%"}, {"frequency_cm-1": 272, "symmetry": "Bu", "allowed_in": "infrared", "gruneisen_parameter": 0.67, "slope_cm-1_per_GPa": 4.7, "kinetic_energy_and_motion": "Zn 70%, As 25%"}, {"frequency_cm-1": 272, "symmetry": "Bg", "allowed_in": "Raman", "gruneisen_parameter": 0.7, "slope_cm-1_per_GPa": 4.8, "kinetic_energy_and_motion": "Zn 71%, As 24%"}, {"frequency_cm-1": 289, "symmetry": "Ag", "allowed_in": "Raman", "gruneisen_parameter": 0.45, "slope_cm-1_per_GPa": 3.3, "kinetic_energy_and_motion": "O 64%, As 29%"}, {"frequency_cm-1": 293, "symmetry": "Au", "allowed_in": "infrared", "gruneisen_parameter": 0.64, "slope_cm-1_per_GPa": 4.8, "kinetic_energy_and_motion": "O 65%, As 28%"}, {"frequency_cm-1": 303, "symmetry": "Bg", "allowed_in": "Raman", "gruneisen_parameter": 0.39, "slope_cm-1_per_GPa": 3.0, "kinetic_energy_and_motion": "O 50%, As 31%, Zn 19%"}, {"frequency_cm-1": 306, "symmetry": "Bu", "allowed_in": "infrared", "gruneisen_parameter": 0.51, "slope_cm-1_per_GPa": 3.9, "kinetic_energy_and_motion": "O 54%, As 29%, Zn 17%"}, {"frequency_cm-1": 362, "symmetry": "Ag", "allowed_in": "Raman", "gruneisen_parameter": 0.34, "slope_cm-1_per_GPa": 3.1, "kinetic_energy_and_motion": "O 74%, As 25%"}, {"frequency_cm-1": 364, "symmetry": "Au", "allowed_in": "infrared", "gruneisen_parameter": 0.37, "slope_cm-1_per_GPa": 3.5, "kinetic_energy_and_motion": "O 73%, As 26%"}, {"frequency_cm-1": 368, "symmetry": "Bu", "allowed_in": "infrared", "gruneisen_parameter": 0.2, "slope_cm-1_per_GPa": 1.9, "kinetic_energy_and_motion": "O 69%, As 26%"}, {"frequency_cm-1": 374, "symmetry": "Bg", "allowed_in": "Raman", "gruneisen_parameter": 0.26, "slope_cm-1_per_GPa": 2.5, "kinetic_energy_and_motion": "O 74%, As 23%"}, {"frequency_cm-1": 456, "symmetry": "Bu", "allowed_in": "infrared", "gruneisen_parameter": 0.13, "slope_cm-1_per_GPa": 1.6, "kinetic_energy_and_motion": "O 69%, As 31%; stretches As–O"}, {"frequency_cm-1": 462, "symmetry": "Ag", "allowed_in": "Raman", "gruneisen_parameter": 0.16, "slope_cm-1_per_GPa": 1.9, "kinetic_energy_and_motion": "O 70%, As 30%; stretches As–O"}, {"frequency_cm-1": 462, "symmetry": "Bg", "allowed_in": "Raman", "gruneisen_parameter": 0.16, "slope_cm-1_per_GPa": 1.9, "kinetic_energy_and_motion": "O 70%, As 30%; stretches As–O"}, {"frequency_cm-1": 466, "symmetry": "Au", "allowed_in": "infrared", "gruneisen_parameter": 0.22, "slope_cm-1_per_GPa": 2.6, "kinetic_energy_and_motion": "O 71%, As 29%; stretches As–O"}, {"frequency_cm-1": 492, "symmetry": "Bu", "allowed_in": "infrared", "gruneisen_parameter": 0.66, "slope_cm-1_per_GPa": 8.3, "kinetic_energy_and_motion": "O 89%"}, {"frequency_cm-1": 493, "symmetry": "Bg", "allowed_in": "Raman", "gruneisen_parameter": 0.68, "slope_cm-1_per_GPa": 8.5, "kinetic_energy_and_motion": "O 89%"}, {"frequency_cm-1": 504, "symmetry": "Au", "allowed_in": "infrared", "gruneisen_parameter": 0.64, "slope_cm-1_per_GPa": 8.2, "kinetic_energy_and_motion": "O 87%"}, {"frequency_cm-1": 505, "symmetry": "Ag", "allowed_in": "Raman", "gruneisen_parameter": 0.66, "slope_cm-1_per_GPa": 8.4, "kinetic_energy_and_motion": "O 87%"}, {"frequency_cm-1": 538, "symmetry": "Au", "allowed_in": "infrared", "gruneisen_parameter": 0.55, "slope_cm-1_per_GPa": 7.5, "kinetic_energy_and_motion": "O 90%"}, {"frequency_cm-1": 539, "symmetry": "Ag", "allowed_in": "Raman", "gruneisen_parameter": 0.54, "slope_cm-1_per_GPa": 7.4, "kinetic_energy_and_motion": "O 89%"}, {"frequency_cm-1": 547, "symmetry": "Ag", "allowed_in": "Raman", "gruneisen_parameter": 0.3, "slope_cm-1_per_GPa": 4.2, "kinetic_energy_and_motion": "O 86%"}, {"frequency_cm-1": 548, "symmetry": "Bg", "allowed_in": "Raman", "gruneisen_parameter": 0.14, "slope_cm-1_per_GPa": 1.9, "kinetic_energy_and_motion": "O 83%, As 17%; stretches As–O"}, {"frequency_cm-1": 552, "symmetry": "Bu", "allowed_in": "infrared", "gruneisen_parameter": 0.17, "slope_cm-1_per_GPa": 2.4, "kinetic_energy_and_motion": "O 84%, As 16%; stretches As–O"}, {"frequency_cm-1": 553, "symmetry": "Au", "allowed_in": "infrared", "gruneisen_parameter": 0.32, "slope_cm-1_per_GPa": 4.5, "kinetic_energy_and_motion": "O 86%"}, {"frequency_cm-1": 571, "symmetry": "Bu", "allowed_in": "infrared", "gruneisen_parameter": 0.47, "slope_cm-1_per_GPa": 6.8, "kinetic_energy_and_motion": "O 94%"}, {"frequency_cm-1": 576, "symmetry": "Bg", "allowed_in": "Raman", "gruneisen_parameter": 0.48, "slope_cm-1_per_GPa": 7.0, "kinetic_energy_and_motion": "O 96%"}, {"frequency_cm-1": 592, "symmetry": "Bu", "allowed_in": "infrared", "gruneisen_parameter": 0.05, "slope_cm-1_per_GPa": 0.8, "kinetic_energy_and_motion": "O 93%; stretches As–O"}, {"frequency_cm-1": 592, "symmetry": "Au", "allowed_in": "infrared", "gruneisen_parameter": 0.05, "slope_cm-1_per_GPa": 0.8, "kinetic_energy_and_motion": "O 92%; stretches As–O"}, {"frequency_cm-1": 594, "symmetry": "Ag", "allowed_in": "Raman", "gruneisen_parameter": 0.09, "slope_cm-1_per_GPa": 1.4, "kinetic_energy_and_motion": "O 92%; stretches As–O"}, {"frequency_cm-1": 595, "symmetry": "Bg", "allowed_in": "Raman", "gruneisen_parameter": 0.13, "slope_cm-1_per_GPa": 1.9, "kinetic_energy_and_motion": "O 93%; stretches As–O"}, {"frequency_cm-1": 632, "symmetry": "Ag", "allowed_in": "Raman", "gruneisen_parameter": 0.28, "slope_cm-1_per_GPa": 4.6, "kinetic_energy_and_motion": "O 90%; stretches As–O"}, {"frequency_cm-1": 634, "symmetry": "Au", "allowed_in": "infrared", "gruneisen_parameter": 0.3, "slope_cm-1_per_GPa": 4.8, "kinetic_energy_and_motion": "O 90%; stretches As–O"}, {"frequency_cm-1": 644, "symmetry": "Bg", "allowed_in": "Raman", "gruneisen_parameter": 0.23, "slope_cm-1_per_GPa": 3.8, "kinetic_energy_and_motion": "O 90%; stretches As–O"}, {"frequency_cm-1": 644, "symmetry": "Bu", "allowed_in": "infrared", "gruneisen_parameter": 0.24, "slope_cm-1_per_GPa": 3.9, "kinetic_energy_and_motion": "O 90%; stretches As–O"}, {"frequency_cm-1": 693, "symmetry": "Bu", "allowed_in": "infrared", "gruneisen_parameter": 0.17, "slope_cm-1_per_GPa": 3.0, "kinetic_energy_and_motion": "O 89%; stretches As–O"}, {"frequency_cm-1": 756, "symmetry": "Ag", "allowed_in": "Raman", "gruneisen_parameter": 0.04, "slope_cm-1_per_GPa": 0.7, "kinetic_energy_and_motion": "O 91%; stretches As–O"}, {"frequency_cm-1": 757, "symmetry": "Au", "allowed_in": "infrared", "gruneisen_parameter": 0.04, "slope_cm-1_per_GPa": 0.8, "kinetic_energy_and_motion": "O 91%; stretches As–O"}, {"frequency_cm-1": 760, "symmetry": "Bg", "allowed_in": "Raman", "gruneisen_parameter": 0.06, "slope_cm-1_per_GPa": 1.2, "kinetic_energy_and_motion": "O 91%; stretches As–O"}, {"frequency_cm-1": 762, "symmetry": "Bu", "allowed_in": "infrared", "gruneisen_parameter": 0.07, "slope_cm-1_per_GPa": 1.4, "kinetic_energy_and_motion": "O 91%; stretches As–O"}, {"frequency_cm-1": 794, "symmetry": "Bg", "allowed_in": "Raman", "gruneisen_parameter": 0.35, "slope_cm-1_per_GPa": 7.0, "kinetic_energy_and_motion": "O 86%; stretches As–O"}, {"frequency_cm-1": 802, "symmetry": "Ag", "allowed_in": "Raman", "gruneisen_parameter": 0.36, "slope_cm-1_per_GPa": 7.3, "kinetic_energy_and_motion": "O 87%; stretches As–O"}, {"frequency_cm-1": 803, "symmetry": "Au", "allowed_in": "infrared", "gruneisen_parameter": 0.36, "slope_cm-1_per_GPa": 7.5, "kinetic_energy_and_motion": "O 87%; stretches As–O"}], "bulk_modulus_GPa": 39, "percent_change_of_axes_for_1_percent_of_volume": {"a": 0.25, "b": 0.32, "c": 0.42}}, "structure": {"cell": {"a": 4.531, "b": 4.989, "c": 17.469, "beta": 91.07}, "sites": [["Zn", "4e", 0.2452, 0.0122, 0.2487], ["As", "4e", 0.0094, 0.7267, 0.0906], ["As", "4e", 0.4926, 0.7175, 0.9068], ["O", "4e", 0.0093, 0.2346, 0.8091], ["O", "4e", 0.1097, 0.6204, 0.9117], ["O", "4e", 0.3915, 0.6295, 0.0836], ["O", "4e", 0.496, 0.2372, 0.6936]], "relaxed_in": "r²SCAN+rVV10", "starting_structure": "a measured one from the Crystallography Open Database"}, "ground_state": {"method": "r²SCAN+rVV10", "program": "dft", "energy_above_hull_meV_per_atom": 0, "magnetic_order": "none"}, "notes_on_the_results": {"notes": ["A separate calculation of its harmonic spectrum, by frozen waves, found no imaginary mode at its own wavevectors.", "The remaining notes are on the crystal's structure and ground state.", "An estimate puts this formula's other structure higher. It rests on a stored DFT result in the DFT code's r²SCAN+D4, shifted by a fit to the scale of the DFT code's r²SCAN+rVV10. Only the shift depends on a structure that a learned potential relaxed."]}, "run_times": {"this_property": ["r²SCAN+rVV10 relaxation in a fixed cell, 9 runs (28 atoms, 96 k-points): from 21 s (2 steps) to 46 s (5 steps) on 16 vCPUs (AMD EPYC), summing to 5.1 min.", "r²SCAN+rVV10 finite-difference Γ-point phonons with their ground state, 2 runs (28 atoms, 24 k-points): 2.8 to 3.1 min each on 16 vCPUs.", "r²SCAN+rVV10 finite-difference Γ-point phonons with their ground state (28 atoms, 24 k-points): 4.0 min on 16 vCPUs (AMD EPYC).", "Together these used 4.0 vCPU-hours."]}}